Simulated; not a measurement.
{"formula": "CaNi2Si", "space_group": "Cmcm", "property": "orbital make-up of the electronic states", "method": {"name": "r²SCAN, with Löwdin's projections of the states", "program": "our DFT code", "known_error": "In our tests on 61 crystals, our DFT code and VASP agreed within 0.05 eV on a centre and 1 point on a share nine times in ten, but another choice of orbitals often changes a share by 10 to 60% of itself, and typically moves a centre by 0.1 eV, or by 0.3 for an early metal's d and 0.7 for a metal's p."}, "notes": ["Our DFT code projects the states on free atoms' orbitals, made orthogonal by Löwdin's method, and our own script averages over energy, so counts and shares are approximate.", "A shell's centre is the mean energy of the middle 80% of its filled states, over all its element's atoms, and its marks are the means around their 10% and 90% points. Its count includes its share of the bonds, so a formally empty shell has one too.", "Energies are from the Fermi level, and states are counted down to −12 eV, or −17 for Si 3p. A shell may have gaps between its marks, so its centre is a mean and needn't be a level. Weight in a distant band can pull a mark far out, and the centre too.", "Densities of states are of both spins, and are converged to about 5%, except beside narrow peaks and in dips. Those at the Fermi level are averaged over about 0.1 eV, so beside a steep edge they take in its tail.", "The rest of the states lies in shells that aren't named, such as most elements' outer s, or in no orbital, as between the atoms. Most metals' empty p shells aren't projected on, so their neighbours' counts and shares take in part of that weight.", "The empty d shell of Ca is projected on for the shares, and not for the counts.", "The d shell of Ca is wide enough to take in part of the neighbours' states, so its weight at the Fermi level can be too high."], "structure": {"cell": {"a": 3.802, "b": 10.669, "c": 6.581}, "sites": [["Ca", "4c", 0, 0.0595, 0.25], ["Ni", "8f", 0, 0.3139, 0.0645], ["Si", "4c", 0, 0.783, 0.25]], "relaxed_in": "r²SCAN", "starting_structure": "a calculated one from the Alexandria database"}, "values": {"filled_shells": {"Ni 3d": {"electrons_per_atom": 9.0, "centre_eV": -2.05, "lower_mark_eV": -3.7, "upper_mark_eV": -1.0}, "Si 3p": {"electrons_per_atom": 3.5, "centre_eV": -3.75, "lower_mark_eV": -5.7, "upper_mark_eV": -1.0}}, "states_at_the_fermi_level_per_eV_per_atom": 0.37, "mean_states_per_eV_per_atom_in_ranges_from_the_fermi_level": {"−1.5 to 0 eV": 1.23, "−0.3 to 0 eV": 0.35, "0 to 0.3 eV": 0.49, "0 to 1.5 eV": 0.53}, "shares_at_the_fermi_level_percent": {"Ni 3d": 45, "Si 3p": 20, "Ca 3d": 15, "the rest": 21}, "states_at_the_fermi_level_per_eV_per_atom_of_its_element": {"Ca 3d": 0.22, "Ni 3d": 0.33, "Si 3p": 0.29}}, "ground_state": {"method": "r²SCAN", "program": "our DFT code", "energy_above_hull_meV_per_atom": 39, "magnetic_order": "none"}, "notes_on_the_results": {"notes": ["Within 1.5 eV of the Fermi level the density of states, per eV and atom and averaged over about 0.1 eV, is highest (2.98) at −1.15 eV. It stays above half of that from −1.48 to −0.93 eV. Within 1.5 eV of the Fermi level it is lowest (0.33) at −0.30 eV.", "The remaining notes are on the crystal's structure and ground state.", "The crystal lies 39 meV per atom above another structure of this formula, a measured one (COD 1534602) in space group P6_3/mmc."]}, "run_times": {"this_property": ["Our DFT code, r²SCAN single point with density of states, 2 runs (8 atoms, 600 k-points, 3,240-point k-mesh for the density of states): 28 to 39 s each on 16 vCPUs (Intel Xeon).", "Of these, the runs added for the analysis of the shells (methods run: r²SCAN) used 10 vCPU-minutes.", "Of these, the runs added for the analysis of the Fermi level (methods run: r²SCAN) used 7.5 vCPU-minutes.", "A calculation may also rest on runs that weren't added for it."]}}